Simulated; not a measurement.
{"formula": "TlCrTe2", "space_group": "P-3m1", "property": "orbital make-up of the electronic states", "method": {"name": "r²SCAN+rVV10, with Löwdin's projections of the states", "program": "our DFT code", "known_error": "In our tests on 61 crystals, our DFT code and VASP agreed within 0.05 eV on a centre and 1 point on a share nine times in ten, but another choice of orbitals often changes a share by 10 to 60% of itself, and typically moves a centre by 0.1 eV, or by 0.3 for an early metal's d and 0.7 for a metal's p."}, "notes": ["Our DFT code projects the states on free atoms' orbitals, made orthogonal by Löwdin's method, and our own script averages over energy, so counts and shares are approximate.", "A shell's centre is the mean energy of the middle 80% of its filled states, over all its element's atoms, and its marks are the means around their 10% and 90% points. Its count includes its share of the bonds, so a formally empty shell has one too.", "Energies are from the Fermi level, and states are counted down to −17 eV. A shell may have gaps between its marks, so its centre is a mean and needn't be a level. Weight in a distant band can pull a mark far out, and the centre too.", "Densities of states are of both spins, and are converged to about 5%, except beside narrow peaks and in dips. Those at the Fermi level are averaged over about 0.1 eV, so beside a steep edge they take in its tail.", "The rest of the states lies in shells that aren't named, such as most elements' outer s, or in no orbital, as between the atoms. Most metals' empty p shells aren't projected on, so their neighbours' counts and shares take in part of that weight.", "These states are calculated without spin–orbit coupling, which would split Te 5p and Tl 6p.", "The remaining notes are on the crystal's structure and ground state.", "r²SCAN+rVV10 can give a metal moments that are too large, or that the real one lacks, and can choose the wrong order."], "caution": "The crystal's structure or ground state is in some doubt; see the notes after the results.", "structure": {"cell": {"a": 4.078, "c": 7.891}, "sites": [["Tl", "1a", 0, 0, 0], ["Cr", "1b", 0, 0, 0.5], ["Te", "2d", "1/3", "2/3", 0.3153]], "relaxed_in": "r²SCAN+rVV10", "starting_structure": "a calculated one from the Materials Project"}, "values": {"filled_shells": {"Tl 6s": {"electrons_per_atom": 1.9, "centre_eV": -5.62, "lower_mark_eV": -7.2, "upper_mark_eV": -2.0}, "Tl 6p": {"electrons_per_atom": 1.1, "centre_eV": null, "lower_mark_eV": null, "upper_mark_eV": -1.7}, "Cr 3d": {"electrons_per_atom": 4.8, "centre_eV": -2.48, "lower_mark_eV": -4.3, "upper_mark_eV": -1.5}, "Te 5s": {"electrons_per_atom": 1.8, "centre_eV": -11.47, "lower_mark_eV": -12.4, "upper_mark_eV": -8.9}, "Te 5p": {"electrons_per_atom": 4.4, "centre_eV": -2.97, "lower_mark_eV": -5.3, "upper_mark_eV": -1.2}}, "states_at_the_fermi_level_per_eV_per_atom": 0.15, "mean_states_per_eV_per_atom_in_ranges_from_the_fermi_level": {"−1.5 to 0 eV": 0.32, "−0.3 to 0 eV": 0.13, "0 to 0.3 eV": 0.21, "0 to 1.5 eV": 0.47}, "shares_at_the_fermi_level_percent": {"Te 5p": 37, "Cr 3d": 33, "Tl 6p": 17, "Tl 6s": 5, "Te 5s": 5, "the rest": 3}, "states_at_the_fermi_level_per_eV_per_atom_of_its_element": {"Tl 6s": 0.031, "Tl 6p": 0.1, "Cr 3d": 0.2, "Te 5s": 0.015, "Te 5p": 0.12}}, "ground_state": {"method": "r²SCAN+rVV10", "program": "our DFT code", "energy_above_hull_meV_per_atom": 0, "magnetic_order": "antiferromagnetic", "kind_of_order_is_decided_in_this_method": false}, "notes_on_the_results": {"notes": ["Part of Tl 6p lies far down, among the s bands, which pull its lower mark down to −11.7 eV, and can pull its centre too, which comes out at −4.90 eV, so neither is given as a value.", "Within 1.5 eV of the Fermi level the density of states, per eV and atom and averaged over about 0.1 eV, is highest (0.75) at the lower end of that range. Within 1.5 eV of the Fermi level it is lowest (0.11) at −0.25 eV.", "The remaining notes are on the crystal's structure and ground state.", "The magnetic order is undecided, since the lowest states are too close to rank with confidence."]}, "run_times": {"this_property": ["Our DFT code, r²SCAN+rVV10 single point with density of states (16 atoms, 300 k-points, 1,083-point k-mesh for the density of states, spin-polarised): 70 s on 16 vCPUs (AMD EPYC)."]}}